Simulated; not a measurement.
{"title": "Ir dissolved in TiB₂", "series": ["Guests in TiB₂, between the sites", "Guests in TiB₂, on the B site", "Guests in TiB₂, on the Ti site", "Ir in conducting borides, oxides and phosphides, between the sites", "Ir in conducting borides, oxides and phosphides, on a metal's site", "Ir in conducting borides, oxides and phosphides, on a non-metal's site"], "method": "Plane-wave PAW DFT in our DFT code, in a neutral periodic cell of the ideal crystal, of fixed size, at 0 K, with no zero-point energy or spin–orbit coupling. The learned potential PET-OMat-S 1.0 proposed starting structures, and gives none of the values. r²SCAN relaxed them with quicker settings: a 2×2×2 k-mesh, a smearing of 0.2 eV, coarser grids, larger cores for a host's late metals, and plane waves that fade out around 390 eV. r²SCAN's energies are single points at those structures, on a 6×6×5 mesh (interpolated from a coarser one) with that cutoff at 570 eV and a search for lower electronic and magnetic states, and are extrapolated from a smearing of 0.1 eV to none. PBEsol, RPBE and optB86b-vdW gave single points on the coarse mesh, with spin only where r²SCAN has moments and with those structures stretched to each one's own lattice, and take r²SCAN's correction for the mesh.", "definitions": "A solution energy is that of putting one guest atom in the crystal, and is positive where that costs energy. The guest comes from face-centred cubic Ir. A removed host atom goes to a reservoir at either of two limits. Each is where the host meets that pure element (hexagonal close-packed Ti; α-rhombohedral B) or, if that comes first, where the other element's vacancies cost nothing. Each method has its own limits, which are named as in r²SCAN. These are outer bounds, which ignore antisites, the host's other compounds and any that the guest would form. A relaxation volume is by how much the defect would swell the crystal at a fixed shape (which the bulk modulus also assumes), from the cell's pressure. The strain energy is roughly what that swelling would take off the solution energy, and hasn't been taken off. A route's highest saddle includes the making of any vacancy, and so is its activation energy in equilibrium, along its easiest direction. Routes and sites that aren't listed aren't compared, and may be lower.", "known_errors": "These solution energies haven't been checked against measurements. Interstitials' barriers in compounds haven't been checked against measurements. In compounds, activation energies were on average 51% off the measured ones, and 9 of 10 were too high. That misses our mark for the values. In tests, a final mesh 1.6 times as dense moved 9 solution energies by 0.03 eV on average (0.9% of their size, and 0.06 eV at most). Cells of twice the size moved 15 solution energies by 0.05 eV on average (1.4% of their size, and 0.19 eV at most). VASP in our DFT code's place moved 9 solution energies by 0.01 eV on average (0.3% of their size, and 0.03 eV at most).", "doubts": ["Some of these results are doubtful; see the notes after them."], "host": {"name": "TiB₂", "structure": "AlB₂ type", "space_group": "P6/mmm (191)", "r²SCAN lattice constants, Å": [3.025, 3.025, 3.222], "r²SCAN bulk modulus, GPa": 263, "supercell": "192 sites, at least 12.1 Å from their images", "formation energy, eV per atom": {"r²SCAN": -1.12, "PBEsol": -1.13, "RPBE": -1.04, "optB86b-vdW": -1.1}, "r²SCAN mean Bader charges, e": {"Ti": 1.54, "B": -0.77}, "r²SCAN chemical potentials, in eV from the pure elements'": {"Ti-rich": {"Ti": 0.0, "B": -1.68}, "B-rich": {"Ti": -3.36, "B": 0.0}}}, "sites": {"on the Ti site": {"solution energy, eV": {"against pure Ti": {"r²SCAN": 5.31, "PBEsol": 5.12, "RPBE": 4.9, "optB86b-vdW": 5.11}, "Ti-rich": {"r²SCAN": 5.31, "PBEsol": 5.12, "RPBE": 4.9, "optB86b-vdW": 5.11}, "B-rich": {"r²SCAN": 1.94, "PBEsol": 1.74, "RPBE": 1.8, "optB86b-vdW": 1.82}}, "agreement": "r²SCAN, PBEsol, RPBE and optB86b-vdW put its value against pure Ti from 4.90 to 5.31 eV, a spread of 8% of r²SCAN's value.", "in r²SCAN": {"guest's nearest atoms' distances, Å": {"B": [2.4, 2.4, 2.4, 2.4, 2.41, 2.41, 2.41, 2.41, 2.41, 2.41, 2.41, 2.41], "Ti": [3.03, 3.03, 3.03, 3.03, 3.03, 3.03]}, "guest's Bader charge, e": -0.09, "guest's Bader volume, Å³": 15.1, "guest's moment, μB": 0.0, "relaxation volume, Å³": 1.0, "those distances in the perfect crystal, Å": {"B": [2.38, 2.38, 2.38, 2.38, 2.38, 2.38, 2.38, 2.38, 2.38, 2.38, 2.38, 2.38], "Ti": [3.02, 3.02, 3.02, 3.02, 3.02, 3.02]}, "guest's distance from the site, Å": 0.0, "largest move of a host atom, Å": 0.04, "strain energy of the fixed cell, eV": 0.0, "atoms around the guest (x y z from it, Å)": "B -1.52 0.88 1.65; B -1.52 -0.88 1.65; B 0.00 1.75 1.65; B 0.00 -1.75 1.65; B -1.52 0.88 -1.65; B 1.52 0.88 1.65; B 1.52 -0.88 1.65; B 0.00 -1.75 -1.65; B -1.52 -0.88 -1.65; B 0.00 1.75 -1.65; B 1.52 0.88 -1.65; B 1.52 -0.88 -1.65; Ti -3.03 0.00 0.00; Ti -1.51 2.62 0.00; Ti -1.51 -2.62 0.00; Ti 1.52 -2.62 0.00; Ti 3.03 0.00 0.00; Ti 1.52 2.62 0.00; Ti 0.00 0.00 3.26; Ti 0.00 0.00 -3.26"}}, "on the B site": {"solution energy, eV": {"against pure B": {"r²SCAN": 6.27, "PBEsol": 6.59, "RPBE": 6.07, "optB86b-vdW": 6.36}, "Ti-rich": {"r²SCAN": 4.59, "PBEsol": 4.9, "RPBE": 4.52, "optB86b-vdW": 4.72}, "B-rich": {"r²SCAN": 6.27, "PBEsol": 6.59, "RPBE": 6.07, "optB86b-vdW": 6.36}}, "agreement": "r²SCAN, PBEsol, RPBE and optB86b-vdW put its value against pure B from 6.07 to 6.59 eV, a spread of 8% of r²SCAN's value.", "in r²SCAN": {"guest's nearest atoms' distances, Å": {"B": [1.97, 1.97, 1.97], "Ti": [2.49, 2.49, 2.49, 2.49, 2.49, 2.49]}, "guest's Bader charge, e": -1.78, "guest's Bader volume, Å³": 17.4, "guest's moment, μB": 0.0, "relaxation volume, Å³": 18.5, "those distances in the perfect crystal, Å": {"B": [1.75, 1.75, 1.75]}, "guest's distance from the site, Å": 0.0, "largest move of a host atom, Å": 0.22, "strain energy of the fixed cell, eV": 0.17, "atoms around the guest (x y z from it, Å)": "B -1.70 0.98 0.00; B 0.00 -1.97 0.00; B 1.71 0.98 0.00; Ti -1.59 -0.92 1.69; Ti -1.59 -0.92 -1.69; Ti 0.00 1.83 -1.69; Ti 0.00 1.83 1.69; Ti 1.59 -0.92 1.69; Ti 1.59 -0.92 -1.69; B -3.08 0.00 0.00; B -1.54 2.67 0.00; B -1.54 -2.67 0.00; B 1.54 2.67 0.00; B 1.54 -2.67 0.00; B 3.08 0.00 0.00; B 0.00 0.00 3.23; B 0.00 0.00 -3.23"}}, "added, as an interstitial": {"solution energy, eV": {"r²SCAN": 10.09, "PBEsol": 10.15, "RPBE": 9.66, "optB86b-vdW": 9.98}, "agreement": "r²SCAN, PBEsol, RPBE and optB86b-vdW put it from 9.66 to 10.15 eV, a spread of 5% of r²SCAN's value.", "in r²SCAN": {"form": "The guest is on a site of B, 0.06 Å from its centre. An atom of B (2.0 Å from the guest) lies off the sites, 1.69 Å from an atom of B.", "guest's nearest atoms' distances, Å": {"B": [1.97, 1.98, 1.98, 1.99], "Ti": [2.49, 2.52, 2.52, 2.53]}, "guest's Bader charge, e": -1.61, "guest's Bader volume, Å³": 16.6, "guest's moment, μB": 0.0, "relaxation volume, Å³": 26.7, "atoms around the guest (x y z from it, Å)": "B -1.71 0.99 0.08; B 0.00 -1.98 0.07; B 1.71 0.99 0.07; B -1.06 0.61 -1.57; Ti 1.63 -0.94 -1.63; Ti -1.56 -0.93 1.74; Ti 0.03 1.82 1.74; Ti 1.60 -0.92 1.73; Ti 0.21 2.07 -1.61; Ti -1.69 -1.22 -1.61; B -3.09 -0.03 0.10; B -1.51 2.69 0.10; B 1.55 -2.68 0.06; B 3.10 0.00 0.06; B 0.00 0.00 -3.11; B 1.59 2.68 0.10; B -1.53 -2.72 0.10; B 0.02 -0.01 3.28", "strain energy of the fixed cell, eV": 0.36}}}, "compared": {"Ti-rich": {"lowest of these sites": {"r²SCAN": "B site", "PBEsol": "B site", "RPBE": "B site", "optB86b-vdW": "B site"}, "each route's highest saddle over the guest on its lowest site, eV": {"as an interstitial": {"r²SCAN": 7.23, "PBEsol": 6.98, "RPBE": 6.83, "optB86b-vdW": 6.9}, "by Ti vacancies": {"r²SCAN": 10.59, "PBEsol": 10.67, "RPBE": 9.79, "optB86b-vdW": 10.33}}, "lowest of these routes": {"r²SCAN": "as an interstitial", "PBEsol": "as an interstitial", "RPBE": "as an interstitial", "optB86b-vdW": "as an interstitial"}}, "B-rich": {"lowest of these sites": {"r²SCAN": "Ti site", "PBEsol": "Ti site", "RPBE": "Ti site", "optB86b-vdW": "Ti site"}, "each route's highest saddle over the guest on its lowest site, eV": {"as an interstitial": {"r²SCAN": 9.88, "PBEsol": 10.14, "RPBE": 9.55, "optB86b-vdW": 9.8}, "by Ti vacancies": {"r²SCAN": 6.51, "PBEsol": 7.06, "RPBE": 6.3, "optB86b-vdW": 6.65}}, "lowest of these routes": {"r²SCAN": "by Ti vacancies", "PBEsol": "by Ti vacancies", "RPBE": "by Ti vacancies", "optB86b-vdW": "by Ti vacancies"}}}, "notes_on_the_results": {"doubts": ["The route as an interstitial has doubts, which its own record lists.", "The route by Ti vacancies has doubts, which its own record lists."]}, "run_times": ["r²SCAN relaxation of the perfect supercell, in our DFT code (192 atoms): 76 s on 16 vCPUs (AMD EPYC).", "r²SCAN single points at the full cutoff, on the fine mesh with a search for lower electronic states, and on the coarse mesh, in our DFT code, 8 runs (192 to 193 atoms): 38 to 48 s each on one H100.", "single points in PBEsol, RPBE, optB86b-vdW, in our DFT code, 4 runs (192 to 193 atoms): 11 to 33 s each on one H100.", "relaxations of a reference crystal or molecule in each functional, in our DFT code, 8 runs (1 to 36 atoms): 8 to 83 s each on 8 vCPUs (AMD EPYC).", "a search for single sites' forms with the learned potential PET-OMat-S 1.0, which only proposes structures, 2 runs (192 atoms): 108 to 119 s each on 4 vCPUs (AMD EPYC).", "r²SCAN relaxations of one site, in our DFT code, 2 runs (192 atoms): 360 to 511 s each on 8 vCPUs (AMD EPYC 9755, Intel Xeon Platinum 8488C).", "a search for forms and paths with the learned potential PET-OMat-S 1.0, which only proposes structures (193 atoms): 2,703 s on 8 vCPUs (AMD EPYC).", "a stretch of the search for the lowest path, which is many r²SCAN relaxations and elastic bands, in our DFT code (193 atoms): 395 s on one H100."]}